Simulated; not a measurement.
{"formula": "VWO4", "space_group": "Pbcn", "property": "Bader charges", "method": {"name": "r²SCAN+U (U = 1 eV on V and 3 eV on W), with Bader's analysis of the density", "program": "our DFT code", "known_error": "In our tests on over 100 crystals, our DFT code's and VASP's mean charges of an element differed by 0.01 e in the median, and by about 0.3 e at most, in perchlorates, where our DFT code's match a calculation with all the electrons."}, "notes": ["A Bader charge is not an oxidation state: in a salt it's usually smaller, and in an alloy it also counts how the atoms share the space.", "Our own script averages the atoms' charges, and gives any maximum of the density on a bond between two like atoms of a non-metal or metalloid to those atoms.", "Electrons between the atoms, as in an electride, count as an atom's unless the density has a maximum there.", "The values leave out spin–orbit coupling.", "The remaining notes are on the crystal's structure and ground state.", "The magnetic orders were compared without spin–orbit coupling, which is strong on W, and can change which is lowest.", "r²SCAN+U can choose the wrong magnetic order, or give one to a crystal that really has none."], "caution": "The crystal's structure or ground state is in some doubt; see the notes after the results.", "structure": {"cell": {"a": 4.505, "b": 11.538, "c": 4.902}, "sites": [["V", "4c", 0, 0.0633, 0.25], ["W", "4c", 0, 0.322, 0.25], ["O", "8d", 0.232, 0.1918, 0.0752], ["O", "8d", 0.247, 0.0658, 0.5804]], "relaxed_in": "r²SCAN+U (U = 1 eV on V and 3 eV on W)", "starting_structure": "a calculated one from the Materials Project"}, "values": {"mean_charges_e": {"V": 1.95, "W": 2.91, "O": -1.21}, "mean_basin_volumes_Å3": {"V": 7.7, "W": 9.7, "O": 11.6}}, "ground_state": {"method": "r²SCAN+U", "program": "our DFT code", "energy_above_hull_meV_per_atom": 51, "magnetic_order": "ferromagnetic"}, "notes_on_the_results": {"notes": ["The remaining notes are on the crystal's structure and ground state.", "The crystal lies 51 meV per atom above another structure of this formula, one built by analogy with a form of CrWO₄, in space group Cmmm.", "The crystal comes out as a metal with its U, which suits insulators: a U favours moments, and an order of charges or orbitals that would open a gap can be missed."]}, "run_times": {"this_property": ["Our DFT code, r²SCAN+U single point with Bader charges (24 atoms, 336 k-points, spin-polarised): 68 s on 16 vCPUs (AMD EPYC)."]}}